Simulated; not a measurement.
{"formula": "AgSe2", "space_group": "C2/m", "property": "plasma frequency and Fermi velocity", "method": {"name": "r²SCAN+rVV10", "program": "The DFT code and BoltzTraP2 26.3.1", "known_error": "In our tests on 28 metals, its plasma frequencies missed the measured ones by 13% in the median and were mostly too high, most of all in the magnets Fe and FeSn, at 1.7 and 2.6 times the measured."}, "notes": ["BoltzTraP2 interpolated the bands from 1214 irreducible k-points. The sums over the Fermi surface are at 300 K, without spin–orbit coupling. The plasma frequency is Drude's, unscreened. All electrons are taken to have one mean free path λ, which isn't calculated. Correlations that make electrons heavier are left out.", "The remaining notes are on the crystal's structure and ground state.", "r²SCAN+rVV10 puts Cu's and Ag's filled d levels too high, so such a compound's gap is typically 0.6 to 1.1 eV too narrow, and can close."], "caution": "The crystal's structure or ground state is in some doubt; see the notes after the results.", "values": {"plasma_frequency_eV": 2.17, "rms_fermi_velocity_1e5_m_per_s": 4.98, "resistivity_times_mean_free_path_1e-16_ohm_m2": 54.5, "lowest_plasma_frequency_eV": 0.98, "highest_plasma_frequency_eV": 2.59, "resistivity_times_mean_free_path_along_best_axis_1e-16_ohm_m2": 39.5, "resistivity_times_mean_free_path_along_worst_axis_1e-16_ohm_m2": 222}, "structure": {"cell": {"a": 13.389, "b": 3.893, "c": 5.644, "beta": 109.1}, "sites": [["Ag", "4i", 0.0351, 0, 0.2762], ["Se", "4i", 0.3361, 0, 0.7662], ["Se", "4i", 0.3911, 0, 0.1995]], "relaxed_in": "r²SCAN+rVV10", "starting_structure": "a calculated one from the Alexandria database"}, "ground_state": {"method": "r²SCAN+rVV10", "program": "dft", "energy_above_hull_meV_per_atom": 38, "magnetic_order": "none"}, "notes_on_the_results": {"notes": ["The plasma frequency is 2.59 eV along b, 2.56 along a and 0.98 normal to the ab plane, with a root mean square of 2.17. On their own k-mesh, these sums have 0.17 states per eV and atom at the Fermi level.", "The resistivity times λ is 39.5 × 10⁻¹⁶ Ω m² along a, 39.6 along b and 222 normal to the ab plane, with a harmonic mean of 54.5.", "The remaining notes are on the crystal's structure and ground state.", "The crystal lies 38 meV per atom above another structure of this formula, one built by analogy with a form of CuSe₂, in space group Pa-3."]}, "run_times": {"this_property": ["r²SCAN+rVV10 single point with band energies, 5 runs (6 atoms, 360 k-points): from 10 s (bands at 164 k-points) to 19 s (bands at 1,214 k-points) on 16 vCPUs, summing to 69 s.", "BoltzTraP2, band interpolation and Boltzmann transport, 3 runs (6 atoms, 3 bands): from 3 s (164 irreducible k-points) to 7 s (1,214 irreducible k-points) on 4 vCPUs (AMD EPYC), summing to 14 s.", "Together these used 19 vCPU-minutes."]}}